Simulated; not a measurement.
{"material": "amorphous Sn₇₀Ga₃₀ oxide", "family": "amorphous oxide semiconductors", "design": {"base": "Sn", "second": "Ga", "second_percent": 30, "third": null, "third_percent": 0, "fourth": null, "fourth_percent": 0}, "nominal_atomic_percent": {"Ga": 10.53, "O": 64.91, "Sn": 24.56}, "method": "One cell of this glass, which learned potentials quenched from the melt and DFT then relaxed. One cell's values scatter about the glass's. Springs kept the hot anions from pairing. So fast a quench leaves more disorder than a real glass has, and the composition may really crystallise or unmix. VASP then calculated the cells in r²SCAN+rVV10 at one k-point, without spin. A cell counts as relaxed if no force is over 0.15 eV/Å. A learned potential proposes how the ions follow a strain or a field, and directions in which it slides are pinned. That can leave one cell's modulus a fifth too high. The moduli are Voigt's averages, an upper bound. Neighbours are counted within 1.32 times the cation's usual distance to its three nearest anions, and their means are over the cations. The mean bond length averages each kind of bond's median. The formation energy is from the elements' crystals and molecules, whose runs had their own cutoff and k-meshes, with no correction. The electrons' responses are plain r²SCAN's. The spectrum is of independent electrons on a finer mesh, with the empty bands raised by HSE06's shift. Tauc's line is fitted where α is 30,000 to 200,000 per cm, and no gap is given where it ends well below the cells' lowest transitions. The index is at 633 nm, from ε∞ in a finite field, with that spectrum's dispersion.", "check_against_measurements": {"summary": "Against measurements on dense films and bulk glasses of oxides and oxynitrides, this method's mean error, and its root-mean-square error in a change, were: density 1% low and 5% (45 cases); Young's modulus 18% low and 21% (29 cases); index 1% high and 3% (34 cases); dielectric constant κ 3% low and 37% (76 cases); Tauc gap 13% low and 23% (31 cases, and 1 with no value). Over amorphous materials of all sorts, they were 1% high and 2% for 50 bond lengths, and 1% high and 13% for 53 coordination numbers. No formation energy or thermal conductivity was compared.", "properties": {"density": {"bar": "met", "least_change_taken_as_resolved": "12%"}, "Young's modulus": {"bar": "missed, with an error in a change of 21% (23% among films), against a bar of 11% and 64% for predicting no change", "least_change_taken_as_resolved": "26%"}, "refractive index": {"bar": "missed, with an error in a change of 4.1% among films, against a bar of 3.5% and 19% for predicting no change", "least_change_taken_as_resolved": "7%"}, "dielectric constant κ": {"bar": "missed, with an error in a change of 37% (45% among films), against a bar of 15% and 90% for predicting no change", "least_change_taken_as_resolved": "57%"}, "mean bond length": {"bar": "missed, with an error in a change of 2.7% among films, against a bar of 2% and 22% for predicting no change", "least_change_taken_as_resolved": "4%"}, "mean coordination number": {"bar": "missed, with an error in a change of 13% (15% among films), against a bar of 10% and 69% for predicting no change", "least_change_taken_as_resolved": "17%"}}}, "atoms_in_the_cell": {"Ga": 10, "O": 65, "Sn": 25}, "density_g_per_cm3": 6.295, "youngs_modulus_gpa": 127.98, "mean_coordination": 5.514, "mean_bond_length_angstrom": 2.023, "formation_energy_ev_per_atom": -1.797, "bulk_modulus_gpa": 108.594, "shear_modulus_gpa": 49.088, "failures": [], "structure_from_the_learned_potential": {"cubic_cell_side_angstrom": 10.768, "positions_angstrom": {"Ga": [[10.637, 10.6, 7.49], [6.672, 4.255, 0.567], [5.174, 1.744, 9.5], [1.397, 10.552, 0.875], [1.386, 6.289, 10.659], [0.044, 6.033, 4.78], [9.169, 9.123, 2.117], [0.67, 4.033, 1.886], [6.235, 1.779, 4.193], [9.609, 8.819, 5.276]], "O": [[10.585, 2.467, 2.47], [0.937, 0.321, 10.015], [4.514, 3.206, 8.58], [10.723, 5.487, 2.847], [3.823, 10.271, 5.432], [3.803, 4.339, 6.349], [4.778, 7.381, 5.69], [5.886, 1.875, 6.121], [5.218, 5.599, 8.109], [4.337, 5.815, 3.73], [4.718, 10.032, 3.043], [8.944, 0.71, 7.768], [10.41, 10.415, 5.63], [7.218, 6.748, 6.605], [2.235, 1.105, 2.012], [10.111, 2.407, 5.292], [2.612, 6.56, 7.186], [2.728, 9.343, 1.373], [6.561, 0.783, 8.7], [6.867, 0.035, 4.815], [4.414, 2.006, 3.458], [8.766, 7.282, 1.274], [6.694, 2.873, 10.133], [7.445, 9.341, 1.436], [1.391, 4.757, 5.175], [8.355, 3.914, 1.392], [2.082, 6.771, 1.619], [7.695, 3.305, 7.511], [5.407, 9.312, 10.72], [10.169, 4.328, 6.909], [6.629, 5.841, 10.55], [9.33, 0.165, 2.978], [9.964, 8.165, 3.606], [3.609, 0.769, 8.7], [6.691, 1.356, 2.334], [0.129, 9.244, 1.395], [7.127, 8.14, 9.035], [0.963, 1.358, 7.441], [8.235, 9.149, 6.473], [1.793, 1.752, 4.787], [10.069, 2.769, 9.446], [4.695, 1.15, 0.449], [1.767, 8.058, 9.946], [8.881, 6.069, 9.002], [6.861, 8.077, 4.0], [2.495, 4.092, 2.249], [8.97, 5.459, 4.619], [2.626, 2.923, 10.586], [10.378, 7.309, 6.274], [4.826, 7.254, 1.197], [6.842, 5.668, 2.728], [4.08, 8.379, 8.616], [5.662, 9.535, 6.945], [4.985, 4.016, 1.346], [1.46, 10.083, 3.714], [10.236, 8.893, 8.343], [0.823, 6.023, 8.855], [8.584, 0.98, 0.331], [3.208, 5.763, 10.295], [0.254, 4.861, 0.256], [1.665, 7.187, 4.419], [7.894, 2.671, 4.024], [6.539, 4.448, 5.37], [1.756, 9.548, 7.285], [1.754, 3.649, 8.121]], "Sn": [[5.709, 3.725, 7.044], [5.859, 10.58, 1.432], [8.62, 1.949, 2.073], [0.058, 0.924, 4.083], [1.333, 8.293, 2.754], [8.696, 7.593, 7.789], [8.775, 5.64, 2.455], [1.157, 7.779, 7.951], [1.827, 1.846, 9.186], [3.118, 0.489, 3.81], [3.097, 5.951, 5.303], [0.994, 3.086, 6.258], [3.313, 4.936, 8.423], [6.336, 6.255, 4.574], [5.53, 9.272, 4.776], [3.668, 10.042, 7.441], [3.644, 8.284, 10.682], [8.278, 1.864, 9.346], [6.902, 7.666, 0.332], [3.835, 5.62, 1.77], [8.564, 3.725, 5.676], [7.185, 0.228, 6.838], [5.68, 7.478, 7.695], [3.616, 2.52, 1.518], [10.177, 4.638, 8.948]]}}, "structure_relaxed_by_dft": {"cubic_cell_side_angstrom": 10.746, "positions_angstrom": {"Ga": [[10.636, 10.568, 7.472], [6.663, 4.243, 0.56], [5.169, 1.732, 9.485], [1.386, 10.53, 0.868], [1.372, 6.29, 10.648], [0.044, 6.033, 4.77], [9.138, 9.097, 2.1], [0.679, 4.014, 1.883], [6.211, 1.787, 4.181], [9.555, 8.796, 5.255]], "O": [[10.568, 2.448, 2.468], [0.931, 0.296, 9.97], [4.508, 3.219, 8.597], [10.719, 5.487, 2.844], [3.815, 10.265, 5.431], [3.789, 4.308, 6.328], [4.783, 7.372, 5.67], [5.861, 1.867, 6.123], [5.205, 5.597, 8.079], [4.352, 5.806, 3.721], [4.703, 9.998, 3.043], [8.944, 0.715, 7.743], [10.368, 10.392, 5.61], [7.221, 6.717, 6.6], [2.229, 1.098, 2.015], [10.089, 2.402, 5.282], [2.613, 6.551, 7.157], [2.727, 9.321, 1.377], [6.557, 0.755, 8.692], [6.859, 0.041, 4.802], [4.402, 2.004, 3.46], [8.752, 7.26, 1.247], [6.701, 2.848, 10.114], [7.407, 9.314, 1.442], [1.39, 4.747, 5.153], [8.352, 3.902, 1.386], [2.086, 6.758, 1.628], [7.683, 3.289, 7.505], [5.375, 9.313, 10.67], [10.149, 4.327, 6.893], [6.588, 5.824, 10.497], [9.301, 0.149, 2.971], [9.937, 8.124, 3.59], [3.584, 0.789, 8.682], [6.67, 1.35, 2.314], [0.125, 9.216, 1.388], [7.112, 8.125, 9.026], [0.981, 1.356, 7.407], [8.199, 9.131, 6.479], [1.795, 1.759, 4.777], [10.089, 2.748, 9.421], [4.667, 1.156, 0.451], [1.752, 8.058, 9.921], [8.876, 6.056, 9.001], [6.897, 8.076, 4.022], [2.5, 4.094, 2.269], [8.939, 5.451, 4.605], [2.556, 2.932, 10.597], [10.358, 7.297, 6.261], [4.83, 7.26, 1.203], [6.832, 5.681, 2.707], [4.054, 8.358, 8.589], [5.649, 9.524, 6.936], [4.974, 4.004, 1.335], [1.454, 10.058, 3.719], [10.213, 8.868, 8.345], [0.845, 6.0, 8.828], [8.607, 0.963, 0.325], [3.21, 5.776, 10.281], [0.23, 4.859, 0.262], [1.687, 7.183, 4.416], [7.876, 2.67, 4.011], [6.52, 4.436, 5.364], [1.747, 9.529, 7.256], [1.749, 3.655, 8.104]], "Sn": [[5.693, 3.717, 7.042], [5.826, 10.553, 1.426], [8.601, 1.933, 2.068], [0.05, 0.92, 4.076], [1.325, 8.275, 2.756], [8.682, 7.576, 7.785], [8.772, 5.629, 2.438], [1.152, 7.76, 7.926], [1.782, 1.862, 9.176], [3.106, 0.49, 3.813], [3.1, 5.922, 5.283], [1.002, 3.082, 6.236], [3.303, 4.941, 8.409], [6.361, 6.248, 4.57], [5.526, 9.254, 4.771], [3.655, 10.034, 7.435], [3.629, 8.269, 10.656], [8.283, 1.845, 9.325], [6.88, 7.641, 0.328], [3.845, 5.615, 1.769], [8.547, 3.717, 5.667], [7.175, 0.231, 6.826], [5.671, 7.473, 7.673], [3.597, 2.522, 1.524], [10.173, 4.625, 8.93]]}}, "run_times": ["melt and quench on the learned potential PET-MAD-S 1.6 (with VASP's single points, to correct its pressure), 6 runs (97 to 102 atoms): 1,896 to 5,554 s each on 16 vCPUs (AMD EPYC, Intel Xeon).", "r²SCAN+rVV10 relaxation in VASP, 6 runs (97 to 102 atoms): 783 to 5,729 s each on 16 vCPUs (AMD EPYC, Intel Xeon).", "r²SCAN response to a field in VASP, 4 runs (97 atoms): 2,100 to 3,262 s each on 16 vCPUs (AMD EPYC).", "r²SCAN+rVV10 force constants in VASP, 4 runs (97 atoms): 1,554 to 2,100 s each on 16 vCPUs (AMD EPYC, Intel Xeon).", "r²SCAN+rVV10 elastic constants in VASP, 6 runs (97 to 102 atoms): 1,982 to 3,013 s each on 16 vCPUs (AMD EPYC, Intel Xeon).", "HSE06 levels in VASP, 4 runs (97 atoms): 243 to 539 s each on 16 vCPUs (AMD EPYC).", "r²SCAN optical spectrum in VASP, 4 runs (97 atoms): 1,118 to 2,325 s each on 16 vCPUs (AMD EPYC, Intel Xeon)."]}